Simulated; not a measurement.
{"formula": "LaCuOS", "space_group": "P4/nmm", "property": "a U for most anions' p and metals' d shells, and the gap", "method": {"name": "ACBN0, starting from the crystal as relaxed in r²SCAN", "program": "Octopus 16.4; Quantum ESPRESSO 7.5", "run_in": "PBEsol+U by ACBN0", "as_run": ["Octopus calculated a U, less its J, for each shell below, from its own orbitals and occupations by ACBN0, self-consistently in PBEsol, without spin or spin–orbit coupling and with no atom moved."], "by_quantity": ["band gap: PBEsol with ACBN0's U's"], "in_general": "ACBN0 gives most anions' p shells and most metals' filled or filling d shells a U, from their Hartree–Fock energy, self-consistently in PBEsol without spin–orbit coupling. Its orbitals aren't orthogonalised, which can change gaps by 1 eV. A magnet starts from its ground state's order, and its orbitals' states aren't searched. On 67 crystals, four magnetic, our tests missed measured gaps by 0.5 eV on average, and by up to 2.4. Octopus calculates the U's and the bands, and Quantum ESPRESSO checks the gap with the same U's. Our own scripts read the gaps from them."}, "notes": ["Octopus calculated a U, less its J, for each shell below, from its own orbitals and occupations by ACBN0, self-consistently in PBEsol, without spin or spin–orbit coupling and with no atom moved.", "The band edges were sought on the k-mesh, and at the ground state's own edges and nearest valleys."], "structure": {"origin_choice": 2, "cell": {"a": 3.98, "c": 8.536}, "sites": [["La", "2c", 0.25, 0.25, 0.3515], ["Cu", "2a", 0.75, 0.25, 0], ["O", "2b", 0.75, 0.25, 0.5], ["S", "2c", 0.25, 0.25, 0.8419]], "relaxed_in": "r²SCAN", "starting_structure": "a measured one from the Crystallography Open Database"}, "values": {"band_gap_by_ACBN0_in_eV": 2.27, "mean_U_of_the_most_electronegative_anion's_p_shell_by_ACBN0_in_eV": 3.4}, "notes_on_the_results": {"notes": ["Hubbard U: Cu 3d 8.26, O 2p 3.37 and S 3p 1.13 eV. No other shell gets one. A state counts towards a U by its share on that shell, so the U is smaller, often by half, where the shell's band mixes with another.", "Band gap: those U's give 2.27 eV (Quantum ESPRESSO, which checks it, gives 2.28 eV). It is direct. In plain PBEsol, on the same structure, the gap is 1.55 eV."]}, "run_times": {"this_calculation": ["Octopus, PBEsol ACBN0 self-consistent DFT+U ground state with a second run without U (8 atoms, 32 k-points, 24×24×50 real-space grid): 12 min on 16 vCPUs (Intel Xeon)."]}}